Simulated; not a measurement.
{"formula": "CaLaAgSe2S", "space_group": "Cmcm", "property": "band gap", "method": {"name": "HSE06, without phonons or spin–orbit coupling, but for the values that name the coupling", "program": "dft", "known_error": "In our tests on 80 compounds of Cu or Ag, HSE06 missed the measured gap by 0.35 eV on average, and was usually too narrow."}, "notes": ["HSE06's band edges were sought on its k-mesh, at points where the ground state's bands lie at or near their edges, and where its own levels pointed to a narrower gap. So a place that symmetry doesn't fix is usually taken from those bands, and is only rough.", "Coordinates of k are in the reciprocal axes of the conventional cell."], "values": {"band_gap_eV": 2.18, "gap_type": "indirect", "valence_top_at": "Γ", "conduction_bottom_at": "zone-boundary point k = (0, 1, 0)", "least_direct_gap_eV": 2.5, "least_direct_gap_at": "near k = (0, 0.5, 0)", "band_gap_with_spin_orbit_eV": 2.16}, "structure": {"cell": {"a": 4.146, "b": 13.298, "c": 10.811}, "sites": [["Ag", "4c", 0, 0.4811, 0.25], ["Ca", "4c", 0, 0.7461, 0.25], ["La", "4a", 0, 0, 0], ["Se", "8f", 0, 0.3483, 0.072], ["S", "4c", 0, 0.0948, 0.25]], "relaxed_in": "r²SCAN+rVV10", "starting_structure": "a calculated one from the Open Quantum Materials Database"}, "ground_state": {"method": "r²SCAN+rVV10", "program": "dft", "energy_above_hull_meV_per_atom": 96, "band_gap_eV": 1.8, "magnetic_order": "none"}, "notes_on_the_results": {"notes": ["The gap with spin–orbit coupling is HSE06's, less the 0.02 eV that the coupling takes from the gap in r²SCAN on this structure."]}, "run_times": {"this_property": ["HSE06 single point with band energies (12 atoms, 48 k-points, bands at 2 k-points): 28 s on 16 vCPUs (AMD EPYC).", "r²SCAN single point, 2 runs (12 atoms): 8 s (48 k-points) and 16 s (144 k-points) on 4 vCPUs (AMD EPYC).", "r²SCAN single point with band energies, 2 runs (12 atoms, 48 k-points): 13 s (bands at 16 k-points) and 21 s (bands at 52 k-points) on 4 vCPUs (AMD EPYC).", "r²SCAN+SOC single point with band energies (12 atoms, 48 k-points, with a search for the band edges over many further k-points): 23 s on 16 vCPUs (AMD EPYC).", "Together these used 17 vCPU-minutes.", "Of these, the runs added for a study of the band edges with spin–orbit coupling (methods run: r²SCAN, r²SCAN+SOC) used 10 vCPU-minutes.", "A calculation may also rest on runs that weren't added for it."]}}